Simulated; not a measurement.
{"formula": "Ni2PtCu5", "space_group": "I4/mmm", "property": "magnetic ordering temperature, exchange couplings and magnons", "method": {"name": "r²SCAN linear response, with a classical Monte Carlo", "program": "The DFT code and UppASD 6.0.2"}, "notes": ["The spins are turned slightly, with all the electrons free to relax, and the energy is mapped on E = −Σ J e·e over pairs of unit vectors, so a positive J favours parallel spins.", "The model leaves out anisotropy, which can hold a collinear order against a small gain.", "The Curie–Weiss temperature is much rougher than an ordering temperature, and can have the wrong sign where couplings compete.", "A coupling's neighbours are the number of such pairs that an atom of its first site has, on average.", "The values leave out spin–orbit coupling."], "caution": "Some of these results are doubtful; see the notes after them.", "structure": {"cell": {"a": 3.63, "c": 14.216}, "sites": [["Ni", "4e", 0, 0, 0.2495], ["Pt", "2a", 0, 0, 0], ["Cu", "2b", 0, 0, 0.5], ["Cu", "8g", 0, 0.5, 0.1315]], "relaxed_in": "r²SCAN", "starting_structure": "a calculated one from the Alexandria database"}, "values": {"curie_temperature_K": null, "mean_field_temperature_K": null, "curie_weiss_temperature_K": 60, "model_keeps_the_order": false, "magnon_bandwidth_meV": null, "mean_spins_with_what_they_induce_μB": {"Ni": 0.26}, "chief_couplings": [{"pair": "Ni–Ni", "distance_Å": 2.57, "neighbours": 4, "J_meV": 4.0}, {"pair": "Ni–Ni", "distance_Å": 3.63, "neighbours": 4, "J_meV": 0.06}, {"pair": "Ni–Ni", "distance_Å": 5.13, "neighbours": 4, "J_meV": 0.08}, {"pair": "Ni–Ni", "distance_Å": 5.74, "neighbours": 8, "J_meV": 0.29}, {"pair": "Ni–Ni", "distance_Å": 7.7, "neighbours": 4, "J_meV": -0.41}, {"pair": "Ni–Ni", "distance_Å": 9.14, "neighbours": 16, "J_meV": 0.1}]}, "ground_state": {"method": "r²SCAN", "program": "dft", "energy_above_hull_meV_per_atom": 56, "magnetic_order": "ferromagnetic", "kind_of_order_is_decided_in_this_method": false}, "notes_on_the_results": {"notes": ["In this calculation it is a metal.", "All of one atom's couplings add up to: Ni +15.6 meV. The model fades them out between 12 and 24 Å, and each sum is of the faded ones, though the chief couplings are given whole.", "Cooled in UppASD, the model ends in another collinear order, 0.47 meV per spin below this order. That gain is 5.7% of the cooled state's energy. In that state the Ni–Ni pairs at 9.14 Å that are parallel in this order have a mean cosine of −1.00, and the Ni–Ni pairs at 10.15 Å that are parallel in this order have a mean cosine of −1.00.", "In a classical Monte Carlo (UppASD) the cooled state orders at 33 K, against 64 K in mean field. Since that state isn't the collinear order that was calculated, neither of its temperatures is given as a value. Couplings from small turns may not hold so far from the calculated order, so they suggest only that turning some spins would lower it. Moments this small change their size as they turn, which the model leaves out, so the temperatures may be wrong by a factor of two or more.", "The response is on a k-mesh of 1,125 points, with a smearing of 0.1 eV.", "A metal's distant couplings converge slowly. In our test on 142 metals of up to 16 atoms, by the force theorem, a k-mesh 1.5 times as fine, with the couplings faded out by 36 Å, changed the mean-field temperature by a median 1%. It changed those stiffnesses and magnon speeds that we would give as values by a median 3%, and one in ten by over 14%, and it reversed the order's stability against small turns in 9 of the metals.", "The remaining notes are on the crystal's structure and ground state.", "The magnetic order is undecided, since the lowest states are too close to rank with confidence. DFT often gives a metal weak moments that the real one lacks, so this one's may not be real."]}, "run_times": {"this_property": ["r²SCAN single point (8 atoms, 144 k-points, spin-polarised, light settings): 8 s on 4 vCPUs (AMD EPYC).", "r²SCAN single point with exchange couplings (8 atoms, 1,125 k-points, spin-polarised): 11 min on 8 vCPUs (Intel Xeon).", "UppASD, classical Heisenberg Monte Carlo temperature scan with the model's ground state (2 spins and 1,234 couplings per cell, supercells of some thousands of spins): 9.5 min on 2 vCPUs (Intel Xeon).", "Together these used 1.7 vCPU-hours."]}}